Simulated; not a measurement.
{"subject": "Diffusion of one Ti adatom on monolayer 1T-HfS₂", "series": ["Adatoms on monolayer 1T-HfS₂, in which the adatom changes", "Ti adatoms on free-standing monolayers, in which the monolayer changes"], "substrate": "The cell has Hf₁₆S₃₂ and one adatom, in 14.53 × 14.53 Å at 60°, and is 18.4 Å high. The sheet is free-standing, with no atom held, and its unstrained r²SCAN+rVV10 lattice constant is 3.634 Å. The clean slab was relaxed in each semilocal method, also from one random shake, which found nothing lower by over 0.02 eV.", "method": {"r²SCAN+rVV10": "Plane-wave PAW in the DFT code, with a cutoff of 450 eV (the middle of a smooth one), 2 × 2 k-points centred on Γ, Gaussian smearing of 0.01 eV extrapolated to zero, and a dipole correction. Spin is collinear, with a free moment. Each site and saddle is converged to 0.03 eV/Å on DFT's own forces, and each saddle's DFT curvature along its path is negative or nearly zero, unless a doubt says otherwise. Forces had an SCF tolerance of 1e-6 eV an atom, which is looser than the default. Each energy had the default, and the program's search for lower electronic states.", "rev-vdW-DF2": "Converged in the same way at its own lattice constant (-0.1%), with a cutoff of 420 eV. Its points began at r²SCAN+rVV10's, and it had no search of its own for other sites or paths.", "PBEsol": "Converged in the same way at its own lattice constant (-1.0%), with a cutoff of 420 eV. Its points began at r²SCAN+rVV10's, and it had no search of its own for other sites or paths.", "HSE06+D3(BJ)": "Single points on r²SCAN+rVV10's structures, at 420 eV, with the search for lower electronic states. D3 has its published weights, under which its coefficients can jump along a path, so the barriers are HSE06's without it. Only each route's highest saddle was repeated.", "search": "The learned potential PET-MAD-S v1.6.0 and then PET-OMat-S v1.0.0, corrected to this case's 14 r²SCAN+rVV10 points, proposed the structures. From 8 unlike places it found 2 sites and traced 2 paths between sites. Exchange with the surface's atoms isn't covered. Every energy here is DFT's, but which sites a saddle joins, and the stability of each point in other directions, rest on that corrected potential.", "left_out": "The energies have no zero-point or thermal part, and no spin–orbit coupling. The cell is neutral, and the surface has no defects but those named."}, "known_errors": ["Against 87 measured barriers on flat faces, mostly of metals, r²SCAN+rVV10's median error is 26% (0.08 eV), more often too high than too low, which misses our mark of 20%. Between cases that share an adatom or a substrate and differ by over 0.1 eV, it has the right order in 169 of 186 pairs, with a mean error of 47% of the mean difference. The measurements have errors too, and those of different laboratories sometimes differ severalfold. Only 9 of them aren't on metals (Ge(001), Si(001), TiO2(110), graphene), and there the median error is 31% (0.09 eV), or 26% in PBEsol.", "Against 26 measured adsorption energies of metal atoms, nearly all on metals, r²SCAN+rVV10's median error is 26% (0.53 eV; always guessing the measured median gives 15%), and it binds too strongly in 21. That misses our mark of 10%.", "A harder search from other starts, begun on another potential, was made for 10 random cases of this sort. It changed 1 of 8 barriers by over 0.03 eV (+0.03 eV), and 1 more had a value in only one of the searches. Rearranged structures are only met by chance, and it met one over 0.1 eV below the usual search's lowest in none of those cases. In one its lowest site was 0.4 eV (15%) higher.", "In 5 random cases on sheets, a wider cell changed barriers by a mean of 0.01 eV (2% of their mean size) and at most 0.02 eV, and adsorption energies by a mean of 0.03 eV (1% of their mean size) and at most 0.08 eV. In 1 case the larger cell gave no barrier."], "meanings": "An adsorption energy is from the clean slab and the free atom, and is negative where the atom binds. A barrier for hopping is the highest saddle on the lowest route that was found from the adatom's lowest site to a copy of it, less that site's energy. A structure counts as rearranged, and not as a site, if an atom of the slab has left its place, or if the adatom lies over 2 Å below where it would touch the slab from above (by covalent radii).", "doubts": ["Some of these results are doubtful; see the notes after them."], "energies_eV": {"barrier for hopping, in the easiest direction": {"r²SCAN+rVV10": 1.045, "rev-vdW-DF2": 1.152, "PBEsol": 1.266, "HSE06": 0.918}, "adsorption energy": {"r²SCAN+rVV10": -4.149, "rev-vdW-DF2": -4.688, "PBEsol": -5.333, "HSE06+D3(BJ)": -3.995}}, "agreement_between_methods": ["The barrier for hopping spans 0.348 eV among these 4 methods, or 32% of their mean size.", "The adsorption energy spans 1.338 eV among these 4 methods, or 29% of their mean size.", "They agree on the sign of each energy that more than one of them gives."], "rates_per_second": {"about": "At 25, 100, 250 and 400 °C, for crossing one copy of that saddle from the site that its barrier counts from, by transition-state theory with no tunnelling or recrossing. Every method takes r²SCAN+rVV10's prefactors, which treat the adatom alone, on a held slab, as a quantum harmonic oscillator. The prefactors haven't been checked against measurements, and an error of 0.1 eV in a barrier changes a rate 49-fold at 25 °C and 5.6-fold at 400 °C.", "hopping, in the easiest direction": {"prefactor": "7.3e12, 7.2e12, 7.1e12, 7.0e12 (from vibrations of 5.6, 7.5 and 7.6 THz at the site, and 5.9 and 7.7 THz across the saddle)", "r²SCAN+rVV10": "1.6e-5, 5.5e-2, 6.1e2, 1.1e5", "rev-vdW-DF2": "2.5e-7, 2.0e-3, 5.6e1, 1.7e4", "PBEsol": "2.9e-9, 5.7e-5, 4.5e0, 2.3e3", "HSE06": "2.2e-3, 2.9e0, 1.0e4, 9.4e5", "fastest_over_slowest": "7.6e5, 5.0e4, 2.3e3, 4.0e2"}}, "routes_in_r²SCAN+rVV10": {"barrier for hopping, in the easiest direction": "Routes of this height span the whole plane. On the corrected potential one of them has 2 moves, of 2.1 and 2.1 Å, and advances by (1.8, -3.1) Å."}, "sites_and_saddles_in_r²SCAN+rVV10": {"lowest site": {"place": "the site above a chalcogen of the lower plane", "nearest_neighbours_A": "1 S at 2.34, 2 S at 2.35, 2 Hf at 3.18, 1 Hf at 3.21", "height_over_the_clean_slab's_outermost_atom_A": 0.93, "most_displaced_atom_of_the_slab": "S, by 0.10 Å", "adatom's_Bader_charge_e": 1.32, "adatom's_Hirshfeld_moment_muB": 1.55, "cell's_moment_muB": 2.0, "atoms_around_the_adatom_A": "Ti 0.00 0.00 0.00; S -1.88 -1.08 -0.88; S 0.02 2.18 -0.88; S 1.89 -1.07 -0.88; Hf 0.01 -2.10 -2.39; Hf -1.82 1.06 -2.39; Hf 1.84 1.06 -2.40; S 0.01 0.00 -3.80"}, "saddle of the hop": {"energy_over_the_lowest_site_eV": 1.045, "place": "1.0 Å from the site above Hf", "nearest_neighbours_A": "2 S at 2.35, 1 Hf at 2.98", "height_over_the_clean_slab's_outermost_atom_A": 1.22, "most_displaced_atom_of_the_slab": "S, by 0.17 Å", "adatom's_Bader_charge_e": 1.21, "adatom's_Hirshfeld_moment_muB": 2.06, "cell's_moment_muB": 2.0, "adatom's_rough_share_of_the_motion_along_the_path": 0.92, "atoms_around_the_adatom_A": "Ti 0.00 0.00 0.00; S -0.92 -1.73 -1.30; S 1.03 1.66 -1.30; Hf -0.84 0.48 -2.82; S -2.51 1.45 -1.15; S 2.70 -1.56 -1.15; Hf 2.84 0.48 -2.72; Hf 1.01 -2.70 -2.72"}, "other site 1": {"energy_over_the_lowest_site_eV": 0.501, "place": "the site above Hf", "nearest_neighbours_A": "3 S at 2.41, 1 Hf at 2.82", "height_over_the_clean_slab's_outermost_atom_A": 1.16, "most_displaced_atom_of_the_slab": "Hf, by 0.23 Å", "adatom's_Bader_charge_e": 1.27, "adatom's_Hirshfeld_moment_muB": 1.89, "cell's_moment_muB": 2.0, "atoms_around_the_adatom_A": "Ti 0.00 0.00 0.00; S 0.00 -2.11 -1.17; S -1.82 1.05 -1.17; S 1.82 1.05 -1.17; Hf 0.00 0.00 -2.82; S -3.61 -2.08 -1.14; S 3.61 -2.08 -1.14; S 0.00 4.16 -1.14"}}, "clean_surface": {"band_edges_on_a_Γ_centred_3x3_mesh_from_the_vacuum_eV": {"r²SCAN+rVV10": [-6.71, -5.08], "HSE06+D3(BJ)": [-7.02, -4.89]}, "the_same_at_the_k_points_of_the_adatom's_runs,_which_can_miss_the_edges": {"r²SCAN+rVV10": [-6.71, -5.08], "HSE06+D3(BJ)": [-7.02, -4.89]}}, "free_atom": {"moment_muB": {"r²SCAN+rVV10": 4.0, "rev-vdW-DF2": 3.5, "PBEsol": 4.0, "HSE06+D3(BJ)": 2.0}, "note": "Each is that method's lowest state, while the real atom has 2 unpaired electrons (by ASE's table)."}, "notes_on_the_results": {"doubts": ["In r²SCAN+rVV10 the lowest site, saddle of the hop and other site 1 have partly filled or nearly touching levels, so the energy and moment there may depend on the cell and the k-mesh, and no polaron was sought.", "For the saddle of the hop, the program warned in HSE06+D3(BJ) of excitonic instability.", "For the saddle of the hop, the program warned in HSE06+D3(BJ) that the state's uneven filling of the k-points may be an artefact of exact exchange.", "In HSE06+D3(BJ) the lowest site and saddle of the hop have partly filled or nearly touching levels, so the energy and moment there may depend on the cell and the k-mesh, and no polaron was sought."]}, "run_times": ["r²SCAN+rVV10 scan of a sheet's lattice constant in the DFT code (3 atoms): 15 s on 8 vCPUs (AMD EPYC).", "r²SCAN+rVV10 relaxation of a clean slab (48 atoms): 100 s on 16 vCPUs (AMD EPYC).", "search for sites and paths on the learned potential PET-MAD-S v1.6.0 (49 atoms): 91 s on 8 vCPUs (AMD EPYC).", "r²SCAN+rVV10 single points that steer the search in the DFT code, 4 runs (49 atoms): 78 to 245 s each on 16 vCPUs (AMD EPYC, Intel Xeon).", "search for sites and paths on the learned potential PET-OMat-S v1.0.0, corrected to the DFT points so far, 3 runs (49 atoms): 86 to 122 s each on 8 vCPUs (AMD EPYC).", "r²SCAN+rVV10 points that settle a minimum, and its search for lower states, in the DFT code, 2 runs (49 atoms): 432 to 554 s each on 16 vCPUs (AMD EPYC, Intel Xeon).", "r²SCAN+rVV10 points that settle a saddle, and its search for lower states, in the DFT code (49 atoms): 377 s on 16 vCPUs (AMD EPYC).", "r²SCAN+rVV10 single point of a clean slab, with the search for lower states, in the DFT code (48 atoms): 96 s on 16 vCPUs (AMD EPYC).", "r²SCAN+rVV10 states of a free atom in the DFT code (1 atoms): 146 s on 8 vCPUs (AMD EPYC).", "r²SCAN+rVV10 single point of a clean slab, for its band edges, in the DFT code (48 atoms): 9 s on one H200.", "r²SCAN+rVV10 single points for the adatom's vibrations in the DFT code, 2 runs (49 atoms): 192 to 530 s each on 16 vCPUs (AMD EPYC, Intel Xeon).", "rev-vdW-DF2 scan of a sheet's lattice constant in the DFT code (3 atoms): 22 s on 8 vCPUs (AMD EPYC).", "rev-vdW-DF2 relaxation of a clean slab, 2 runs (48 atoms): 21 to 74 s each on 16 vCPUs (AMD EPYC).", "rev-vdW-DF2 single point of a clean slab, with the search for lower states, in the DFT code (48 atoms): 48 s on 16 vCPUs (AMD EPYC).", "rev-vdW-DF2 states of a free atom in the DFT code (1 atoms): 72 s on 8 vCPUs (AMD EPYC).", "rev-vdW-DF2 points that settle a minimum, and its search for lower states, in the DFT code (49 atoms): 229 s on 16 vCPUs (AMD EPYC).", "rev-vdW-DF2 points that settle a saddle, and its search for lower states, in the DFT code (49 atoms): 255 s on 16 vCPUs (AMD EPYC).", "PBEsol scan of a sheet's lattice constant in the DFT code (3 atoms): 12 s on 8 vCPUs (AMD EPYC).", "PBEsol relaxation of a clean slab, 2 runs (48 atoms): 11 to 49 s each on 16 vCPUs (AMD EPYC).", "PBEsol single point of a clean slab, with the search for lower states, in the DFT code (48 atoms): 43 s on 16 vCPUs (AMD EPYC).", "PBEsol states of a free atom in the DFT code (1 atoms): 24 s on 8 vCPUs (AMD EPYC).", "PBEsol points that settle a minimum, and its search for lower states, in the DFT code (49 atoms): 178 s on 16 vCPUs (AMD EPYC).", "PBEsol points that settle a saddle, and its search for lower states, in the DFT code (49 atoms): 253 s on 16 vCPUs (AMD EPYC).", "HSE06+D3(BJ) single point of a clean slab, with the search for lower states, in the DFT code (48 atoms): 32 s on one H200.", "HSE06+D3(BJ) states of a free atom in the DFT code (1 atoms): 34 s on 8 vCPUs (AMD EPYC).", "HSE06+D3(BJ) single point of a clean slab, for its band edges, in the DFT code (48 atoms): 13 s on one H200.", "HSE06+D3(BJ) single points, with the search for lower states, in the DFT code (49 atoms): 71 s on one H100."]}